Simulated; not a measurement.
{"formula": "Y3Ni2In3", "space_group": "P-62m", "property": "relaxed structure and formation energy", "method": {"name": "r²SCAN", "program": "dft", "known_error": "On alloys and other crystals with few anions or none in our tests, it missed measured formation enthalpies by 0.05 eV per atom and volumes by 1.5% on average. Its competing phases and elements may have used one too. Put on one zero, their energies agreed within 0.13 meV per atom in nine of ten, but about one magnetic run in fifty ended in another state."}, "notes": ["A learned potential took the relaxation's first steps, and DFT finished it. No distortion of lower symmetry was looked for, except any that an order of spins or orbitals brings, so the crystal may be unstable against one.", "The hull is built from a list of measured and predicted phases of these elements, in the same method. Most of those were relaxed by a learned potential and then loosely by DFT, which in a few left the potential's cell as it was.", "In our tests the cohesive energies of 22 transition metals missed by 0.4 eV per atom on average, and a compound carries its elements' errors in proportion.", "The states at the Fermi level are averaged over about 0.1 eV.", "The formation energy is relative to hcp Y (ferromagnetic in r²SCAN, unlike the real metal; the moments lower that metal by about 40 meV per Y atom), ferromagnetic fcc Ni and tetragonal In.", "Our list of phases has no other structure of this formula, so none was compared."], "structure": {"cell": {"a": 7.466, "c": 3.646}, "sites": [["Y", "3f", 0.4199, 0, 0], ["Ni", "2d", "1/3", "2/3", 0.5], ["In", "3g", 0.7617, 0, 0.5]], "relaxed_in": "r²SCAN", "before_relaxation": {"source": "a calculated one from the Alexandria database", "space_group": "P-62m", "cell": {"a": 7.53, "c": 3.65}, "sites": [["Y", "3f", 0.4205, 0, 0], ["Ni", "2d", "1/3", "2/3", 0.5], ["In", "3g", 0.7626, 0, 0.5]]}}, "values": {"formation_energy_eV_per_atom": -0.536, "energy_above_hull_meV_per_atom": 48, "cohesive_energy_eV_per_atom": 4.14, "band_gap_eV": 0.0, "states_at_fermi_level_per_eV_per_atom": 0.64, "unenhanced_sommerfeld_coefficient_mJ_per_K2_per_mol_of_atoms": 1.51, "density_g_per_cm3": 6.87, "volume_Å3_per_atom": 22.0, "magnetic_order": "none", "dimensions_of_bonding": 3, "is_polar": false, "nearest_neighbours_Å": {"Y–Ni": 2.89, "Ni–In": 2.91}, "neighbours": {"Y": "4 Ni at 2.89 Å, 6 In (2 at 3.14 and 4 at 3.28 Å) and 2 Y at 3.65 Å", "Ni": "6 Y at 2.89 Å and 3 In at 2.91 Å", "In": "2 Ni at 2.91 Å, 4 In (2 at 3.08 and 2 at 3.65 Å) and 6 Y (2 at 3.14 and 4 at 3.28 Å)"}, "shortest_distances_of_other_pairs_Å": {"Ni–Ni": 3.65}, "lowest_mixture_of_other_formulas": [{"formula": "Y3Ni2In4", "space_group": "P-6", "share_of_atoms": 0.562, "formation_energy_eV_per_atom": -0.593, "structure_is_by_analogy": true}, {"formula": "Y2Ni2In", "space_group": "Cmmm", "share_of_atoms": 0.223, "formation_energy_eV_per_atom": -0.537, "structure_is_from": "the Materials Project"}, {"formula": "Y11Ni4In9", "space_group": "Cmmm", "share_of_atoms": 0.214, "formation_energy_eV_per_atom": -0.612, "structure_is_from": "the Materials Project"}], "energy_above_that_mixture_meV_per_atom": 48}, "notes_on_the_results": {"notes": ["The relaxed crystal is itself among the listed phases, one from Alexandria.", "No lower state came from starting with parallel or opposed spins."]}, "run_times": {"relaxation_and_ground_state": ["The learned potential PET-OMat, first guess at the structure, which DFT may not use (8 atoms): 8 s on 4 vCPUs (AMD EPYC).", "r²SCAN single point, 9 runs: from 15 s (8 atoms, 360 k-points, light settings) to 45 s (8 atoms, 250 k-points, spin-polarised, light settings) on 4 vCPUs (AMD EPYC), summing to 3.9 min.", "r²SCAN single point, 3 runs (16 atoms, 180 k-points, spin-polarised, light settings): 26 to 49 s each on 16 vCPUs (AMD EPYC), summing to 1.9 min.", "r²SCAN relaxation (8 atoms, 275 k-points, 5 steps): 26 s on 4 vCPUs (AMD EPYC).", "r²SCAN relaxation (8 atoms, 686 k-points, 4 steps): 15 s on 16 vCPUs (AMD EPYC).", "r²SCAN single point with band energies (8 atoms, 297 k-points, bands at 132 k-points): 33 s on 4 vCPUs (AMD EPYC).", "Together these used 54 vCPU-minutes."]}}